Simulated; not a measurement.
{"series": "Adatoms at a B step (with a triangular microfacet) of Zr(0001)", "what_changes": "the adatom", "about": "These values are gathered from the members' own records, and the series may have further members that aren't given here. A pair of members is compared in the methods that have both. The methods disagree on it if two put it in opposite orders, each by more than any stated margin, and it's otherwise too close to tell if one is within that margin. Signs are counted likewise. A percentage is null where the mean size is within the margin. Agreement between methods doesn't show that they're right.", "quantities": [{"quantity": "barrier for hopping along the step's foot, in eV", "methods_and_checks": ["Plane-wave PAW in the DFT code. Sites and paths were searched on a learned potential that was corrected to each member's first method, and were converged in every semilocal one, while any hybrid's values are single points. The steps lie only four to six rows apart, and wider terraces weren't tried. That, the slab's thinness and its k-mesh can each move a small value by a large part of itself. A barrier for hopping is the highest saddle on the lowest route that was found from the adatom's lowest site to a copy of it, less that site's energy. Against 5 measured barriers along steps, r²SCAN+rVV10's median error is 35% (0.27 eV), and against 10 measured Ehrlich–Schwoebel barriers it is 0.15 eV (120% of their mean size), with 0.68 eV the worst. PBEsol's are 39% and 136%, and RPBE's 30% and 98%. Always guessing the median measured value would err by 18% and 0.05 eV (44%), so both miss our marks. It was noticed afterwards that one measured descent probably counts from a trap at the step's brink. Counted so, r²SCAN+rVV10's median error falls to 0.10 eV (85%), which still misses. Real steps have kinks, at which descent can be easier."], "members": [{"member": "Mg", "note": "Its own record lists a doubt.", "PBEsol": 0.14, "r²SCAN+rVV10": 0.209, "RPBE": 0.169}, {"member": "Al", "note": "Its own record lists a doubt.", "PBEsol": 0.235, "r²SCAN+rVV10": 0.374, "RPBE": 0.29}, {"member": "Ti", "note": "Its own record lists a doubt.", "PBEsol": 0.165, "r²SCAN+rVV10": 0.09, "RPBE": 0.083}, {"member": "Cr", "note": "Its own record lists a doubt.", "PBEsol": 0.064, "r²SCAN+rVV10": 0.084, "RPBE": 0.071}, {"member": "Fe", "note": "Its own record lists a doubt, and the adatom is only metastable on the surface.", "PBEsol": 0.032, "r²SCAN+rVV10": 0.156}, {"member": "Co", "note": "Its own record lists a doubt.", "PBEsol": 0.029, "r²SCAN+rVV10": 0.134, "RPBE": 0.054}, {"member": "Ni", "note": "Its own record lists a doubt, and the adatom is only metastable on the surface.", "PBEsol": 0.078, "r²SCAN+rVV10": 0.121, "RPBE": 0.078}, {"member": "Cu", "note": "Its own record lists a doubt.", "PBEsol": 0.215, "r²SCAN+rVV10": 0.298, "RPBE": 0.234}, {"member": "Zn", "note": "Its own record lists a doubt.", "PBEsol": 0.292, "r²SCAN+rVV10": 0.432, "RPBE": 0.313}, {"member": "Zr", "note": "Its own record lists a doubt.", "PBEsol": 0.291, "r²SCAN+rVV10": 0.26, "RPBE": 0.239}, {"member": "Nb", "note": "Its own record lists a doubt, and the adatom is only metastable on the surface.", "PBEsol": 0.279, "r²SCAN+rVV10": 0.274, "RPBE": 0.238}, {"member": "Rh", "note": "Its own record lists a doubt.", "PBEsol": 0.024, "r²SCAN+rVV10": 0.086, "RPBE": 0.049}, {"member": "Pd", "note": "Its own record lists a doubt.", "PBEsol": 0.082, "r²SCAN+rVV10": 0.097, "RPBE": 0.1}, {"member": "Ag", "note": "Its own record lists a doubt.", "PBEsol": 0.26, "r²SCAN+rVV10": 0.318, "RPBE": 0.282}, {"member": "In", "note": "Its own record lists a doubt.", "PBEsol": 0.213, "r²SCAN+rVV10": 0.322, "RPBE": 0.223}, {"member": "Sn", "note": "Its own record lists a doubt, and the adatom is only metastable on the surface.", "PBEsol": 0.208, "r²SCAN+rVV10": 0.299, "RPBE": 0.212}, {"member": "Sb", "note": "Its own record lists a doubt.", "PBEsol": 0.384, "r²SCAN+rVV10": 0.466, "RPBE": 0.362}, {"member": "Ir", "note": "Its own record lists a doubt.", "PBEsol": 0.082, "r²SCAN+rVV10": 0.15, "RPBE": 0.115}, {"member": "Pt", "note": "Its own record lists a doubt.", "PBEsol": 0.126, "r²SCAN+rVV10": 0.168, "RPBE": 0.128}, {"member": "Au", "note": "Its own record lists a doubt.", "PBEsol": 0.273, "r²SCAN+rVV10": 0.343, "RPBE": 0.291}, {"member": "Bi", "note": "Its own record lists a doubt.", "PBEsol": 0.268, "r²SCAN+rVV10": 0.353, "RPBE": 0.248}]}, {"quantity": "Ehrlich–Schwoebel barrier, by a hop, in eV", "methods_and_checks": ["Plane-wave PAW in the DFT code. Sites and paths were searched on a learned potential that was corrected to each member's first method, and were converged in every semilocal one, while any hybrid's values are single points. The steps lie only four to six rows apart, and wider terraces weren't tried. That, the slab's thinness and its k-mesh can each move a small value by a large part of itself. An Ehrlich–Schwoebel barrier is the descent's saddle less that of the terrace's hop. Against 5 measured barriers along steps, r²SCAN+rVV10's median error is 35% (0.27 eV), and against 10 measured Ehrlich–Schwoebel barriers it is 0.15 eV (120% of their mean size), with 0.68 eV the worst. PBEsol's are 39% and 136%, and RPBE's 30% and 98%. Always guessing the median measured value would err by 18% and 0.05 eV (44%), so both miss our marks. It was noticed afterwards that one measured descent probably counts from a trap at the step's brink. Counted so, r²SCAN+rVV10's median error falls to 0.10 eV (85%), which still misses. Real steps have kinks, at which descent can be easier."], "members": [{"member": "Mg", "note": "Its own record lists a doubt.", "PBEsol": 0.675, "RPBE": 0.584}, {"member": "Al", "note": "Its own record lists a doubt.", "PBEsol": 0.926, "r²SCAN+rVV10": 0.781, "RPBE": 0.769}, {"member": "Ti", "note": "Its own record lists a doubt.", "r²SCAN+rVV10": 1.083, "RPBE": 1.104}, {"member": "Fe", "note": "Its own record lists a doubt, and the adatom is only metastable on the surface.", "PBEsol": 0.644, "r²SCAN+rVV10": 1.005, "RPBE": 0.851}, {"member": "Co", "note": "Its own record lists a doubt.", "PBEsol": 0.911, "r²SCAN+rVV10": 0.944, "RPBE": 0.966}, {"member": "Ni", "note": "Its own record lists a doubt, and the adatom is only metastable on the surface.", "PBEsol": 1.163, "r²SCAN+rVV10": 1.087, "RPBE": 1.03}, {"member": "Cu", "note": "Its own record lists a doubt.", "PBEsol": 0.792, "r²SCAN+rVV10": 0.703, "RPBE": 0.608}, {"member": "Zn", "note": "Its own record lists a doubt.", "PBEsol": 0.543, "r²SCAN+rVV10": 0.493, "RPBE": 0.386}, {"member": "Zr", "note": "Its own record lists a doubt."}, {"member": "Nb", "note": "Its own record lists a doubt, and the adatom is only metastable on the surface.", "r²SCAN+rVV10": 1.05, "RPBE": 0.894}, {"member": "Rh", "note": "Its own record lists a doubt.", "r²SCAN+rVV10": 0.837, "RPBE": 0.989}, {"member": "Pd", "note": "Its own record lists a doubt.", "PBEsol": 1.12, "r²SCAN+rVV10": 1.064, "RPBE": 0.971}, {"member": "Ag", "note": "Its own record lists a doubt.", "PBEsol": 0.707, "r²SCAN+rVV10": 0.605, "RPBE": 0.512}, {"member": "In", "note": "Its own record lists a doubt.", "PBEsol": 0.764, "r²SCAN+rVV10": 0.64, "RPBE": 0.609}, {"member": "Sn", "note": "Its own record lists a doubt, and the adatom is only metastable on the surface.", "PBEsol": 0.952, "r²SCAN+rVV10": 0.92, "RPBE": 0.822}, {"member": "Sb", "note": "Its own record lists a doubt.", "PBEsol": 0.854, "r²SCAN+rVV10": 0.794, "RPBE": 0.804}, {"member": "Ir", "note": "Its own record lists a doubt.", "PBEsol": 1.56, "r²SCAN+rVV10": 1.438, "RPBE": 1.366}, {"member": "Pt", "note": "Its own record lists a doubt.", "PBEsol": 1.241, "r²SCAN+rVV10": 1.144, "RPBE": 1.027}, {"member": "Au", "note": "Its own record lists a doubt.", "PBEsol": 0.695, "r²SCAN+rVV10": 0.547, "RPBE": 0.441}, {"member": "Bi", "note": "Its own record lists a doubt.", "PBEsol": 0.874, "r²SCAN+rVV10": 0.803, "RPBE": 0.714}]}, {"quantity": "Ehrlich–Schwoebel barrier, by exchange, in eV", "methods_and_checks": ["Plane-wave PAW in the DFT code. Sites and paths were searched on a learned potential that was corrected to each member's first method, and were converged in every semilocal one, while any hybrid's values are single points. The steps lie only four to six rows apart, and wider terraces weren't tried. That, the slab's thinness and its k-mesh can each move a small value by a large part of itself. An Ehrlich–Schwoebel barrier is the descent's saddle less that of the terrace's hop. Against 5 measured barriers along steps, r²SCAN+rVV10's median error is 35% (0.27 eV), and against 10 measured Ehrlich–Schwoebel barriers it is 0.15 eV (120% of their mean size), with 0.68 eV the worst. PBEsol's are 39% and 136%, and RPBE's 30% and 98%. Always guessing the median measured value would err by 18% and 0.05 eV (44%), so both miss our marks. It was noticed afterwards that one measured descent probably counts from a trap at the step's brink. Counted so, r²SCAN+rVV10's median error falls to 0.10 eV (85%), which still misses. Real steps have kinks, at which descent can be easier."], "members": [{"member": "Mg", "note": "Its own record lists a doubt.", "PBEsol": 0.458, "RPBE": 0.453}, {"member": "Al", "note": "Its own record lists a doubt.", "PBEsol": -0.111, "r²SCAN+rVV10": -0.206, "RPBE": -0.148}, {"member": "Ti", "note": "Its own record lists a doubt.", "r²SCAN+rVV10": 0.138, "RPBE": 0.091}, {"member": "Cr", "note": "Its own record lists a doubt.", "PBEsol": 0.308, "RPBE": 0.359}, {"member": "Fe", "note": "Its own record lists a doubt, and the adatom is only metastable on the surface.", "r²SCAN+rVV10": -0.06}, {"member": "Co", "note": "Its own record lists a doubt.", "PBEsol": -0.118, "r²SCAN+rVV10": -0.174, "RPBE": -0.047}, {"member": "Ni", "note": "Its own record lists a doubt, and the adatom is only metastable on the surface.", "PBEsol": 0.054, "r²SCAN+rVV10": 0.046, "RPBE": 0.192}, {"member": "Cu", "note": "Its own record lists a doubt.", "PBEsol": 0.254, "r²SCAN+rVV10": 0.188, "RPBE": 0.336}, {"member": "Zn", "note": "Its own record lists a doubt.", "PBEsol": 0.143, "r²SCAN+rVV10": 0.136, "RPBE": 0.265}, {"member": "Zr", "note": "Its own record lists a doubt.", "RPBE": 0.072}, {"member": "Nb", "note": "Its own record lists a doubt, and the adatom is only metastable on the surface.", "r²SCAN+rVV10": 0.03, "RPBE": -0.02}, {"member": "Rh", "note": "Its own record lists a doubt.", "PBEsol": -0.109, "r²SCAN+rVV10": -0.078, "RPBE": 0.045}, {"member": "Pd", "note": "Its own record lists a doubt.", "PBEsol": 0.19, "r²SCAN+rVV10": 0.205, "RPBE": 0.313}, {"member": "Ag", "note": "Its own record lists a doubt.", "PBEsol": 0.406, "r²SCAN+rVV10": 0.382, "RPBE": 0.495}, {"member": "In", "note": "Its own record lists a doubt.", "PBEsol": -0.007, "r²SCAN+rVV10": -0.111, "RPBE": 0.012}, {"member": "Sn", "note": "Its own record lists a doubt, and the adatom is only metastable on the surface.", "PBEsol": -0.037, "r²SCAN+rVV10": -0.06, "RPBE": -0.033}, {"member": "Sb", "note": "Its own record lists a doubt.", "PBEsol": -0.007, "r²SCAN+rVV10": 0.011, "RPBE": 0.02}, {"member": "Ir", "note": "Its own record lists a doubt.", "PBEsol": -0.228, "r²SCAN+rVV10": -0.199, "RPBE": -0.018}, {"member": "Pt", "note": "Its own record lists a doubt.", "PBEsol": 0.088, "r²SCAN+rVV10": 0.109, "RPBE": 0.245}, {"member": "Au", "note": "Its own record lists a doubt.", "PBEsol": 0.311, "r²SCAN+rVV10": 0.288, "RPBE": 0.408}, {"member": "Bi", "note": "Its own record lists a doubt.", "PBEsol": 0.082, "r²SCAN+rVV10": 0.099, "RPBE": 0.098}]}, {"quantity": "energy at the step's foot, from the terrace, in eV", "methods_and_checks": ["Plane-wave PAW in the DFT code. Sites and paths were searched on a learned potential that was corrected to each member's first method, and were converged in every semilocal one, while any hybrid's values are single points. The steps lie only four to six rows apart, and wider terraces weren't tried. That, the slab's thinness and its k-mesh can each move a small value by a large part of itself. It is negative where the step's foot binds the adatom more strongly than the terrace does. It wasn't checked against measurements."], "members": [{"member": "Mg", "note": "Its own record lists a doubt.", "PBEsol": -0.299, "r²SCAN+rVV10": -0.413, "RPBE": -0.304}, {"member": "Al", "note": "Its own record lists a doubt.", "PBEsol": -0.708, "r²SCAN+rVV10": -0.858, "RPBE": -0.697}, {"member": "Ti", "note": "Its own record lists a doubt.", "r²SCAN+rVV10": -0.78, "RPBE": -0.788}, {"member": "Cr", "note": "Its own record lists a doubt.", "PBEsol": -0.628, "r²SCAN+rVV10": -0.471, "RPBE": -0.437}, {"member": "Fe", "note": "Its own record lists a doubt, and the adatom is only metastable on the surface.", "r²SCAN+rVV10": -0.655, "RPBE": -0.615}, {"member": "Co", "note": "Its own record lists a doubt.", "PBEsol": -0.568, "r²SCAN+rVV10": -0.699, "RPBE": -0.43}, {"member": "Ni", "note": "Its own record lists a doubt, and the adatom is only metastable on the surface.", "PBEsol": -0.446, "r²SCAN+rVV10": -0.578, "RPBE": -0.33}, {"member": "Cu", "note": "Its own record lists a doubt.", "PBEsol": -0.453, "r²SCAN+rVV10": -0.531, "RPBE": -0.348}, {"member": "Zn", "note": "Its own record lists a doubt.", "PBEsol": -0.417, "r²SCAN+rVV10": -0.557, "RPBE": -0.332}, {"member": "Zr", "note": "Its own record lists a doubt.", "RPBE": -1.065}, {"member": "Nb", "note": "Its own record lists a doubt, and the adatom is only metastable on the surface.", "r²SCAN+rVV10": -1.116, "RPBE": -1.139}, {"member": "Mo", "note": "Its own record lists a doubt, and the adatom is only metastable on the surface.", "r²SCAN+rVV10": -1.339}, {"member": "Rh", "note": "Its own record lists a doubt.", "PBEsol": -0.452, "r²SCAN+rVV10": -0.552, "RPBE": -0.294}, {"member": "Pd", "note": "Its own record lists a doubt.", "PBEsol": -0.294, "r²SCAN+rVV10": -0.37, "RPBE": -0.166}, {"member": "Ag", "note": "Its own record lists a doubt.", "PBEsol": -0.324, "r²SCAN+rVV10": -0.363, "RPBE": -0.205}, {"member": "In", "note": "Its own record lists a doubt.", "PBEsol": -0.545, "r²SCAN+rVV10": -0.706, "RPBE": -0.466}, {"member": "Sn", "note": "Its own record lists a doubt, and the adatom is only metastable on the surface.", "PBEsol": -0.721, "r²SCAN+rVV10": -0.85, "RPBE": -0.605}, {"member": "Sb", "note": "Its own record lists a doubt.", "PBEsol": -0.763, "r²SCAN+rVV10": -0.853, "RPBE": -0.679}, {"member": "Ta", "note": "Its own record lists a doubt, and the adatom is only metastable on the surface.", "r²SCAN+rVV10": -1.321, "RPBE": -1.277}, {"member": "W", "note": "Its own record lists a doubt, and the adatom is only metastable on the surface.", "r²SCAN+rVV10": -1.533, "RPBE": -1.359}, {"member": "Ir", "note": "Its own record lists a doubt.", "PBEsol": -0.609, "r²SCAN+rVV10": -0.705, "RPBE": -0.396}, {"member": "Pt", "note": "Its own record lists a doubt.", "PBEsol": -0.358, "r²SCAN+rVV10": -0.466, "RPBE": -0.189}, {"member": "Au", "note": "Its own record lists a doubt.", "PBEsol": -0.315, "r²SCAN+rVV10": -0.384, "RPBE": -0.163}, {"member": "Bi", "note": "Its own record lists a doubt.", "PBEsol": -0.642, "r²SCAN+rVV10": -0.726, "RPBE": -0.519}]}, {"quantity": "adsorption energy at the step's foot, in eV", "methods_and_checks": ["Plane-wave PAW in the DFT code. Sites and paths were searched on a learned potential that was corrected to each member's first method, and were converged in every semilocal one, while any hybrid's values are single points. The steps lie only four to six rows apart, and wider terraces weren't tried. That, the slab's thinness and its k-mesh can each move a small value by a large part of itself. An adsorption energy is from the clean slab and the free atom, and is negative where the atom binds. Against 26 measured adsorption energies of metal atoms, nearly all on metals, r²SCAN+rVV10's median error is 26% (0.53 eV; always guessing the measured median gives 15%), and it binds too strongly in 21. That misses our mark of 10%."], "members": [{"member": "Mg", "note": "Its own record lists a doubt.", "PBEsol": -2.247, "r²SCAN+rVV10": -2.339, "RPBE": -1.808}, {"member": "Al", "note": "Its own record lists a doubt.", "PBEsol": -4.462, "r²SCAN+rVV10": -4.51, "RPBE": -3.868}, {"member": "Ti", "note": "Its own record lists a doubt.", "PBEsol": -5.396, "r²SCAN+rVV10": -4.468, "RPBE": -4.416}, {"member": "Cr", "note": "Its own record lists a doubt.", "PBEsol": -3.609, "r²SCAN+rVV10": -3.216, "RPBE": -2.885}, {"member": "Fe", "note": "Its own record lists a doubt, and the adatom is only metastable on the surface.", "PBEsol": -5.509, "r²SCAN+rVV10": -4.397, "RPBE": -4.138}, {"member": "Co", "note": "Its own record lists a doubt.", "PBEsol": -6.001, "r²SCAN+rVV10": -4.833, "RPBE": -4.63}, {"member": "Ni", "note": "Its own record lists a doubt, and the adatom is only metastable on the surface.", "PBEsol": -5.879, "r²SCAN+rVV10": -5.179, "RPBE": -4.739}, {"member": "Cu", "note": "Its own record lists a doubt.", "PBEsol": -4.245, "r²SCAN+rVV10": -4.273, "RPBE": -3.432}, {"member": "Zn", "note": "Its own record lists a doubt.", "PBEsol": -2.195, "r²SCAN+rVV10": -2.334, "RPBE": -1.506}, {"member": "Zr", "note": "Its own record lists a doubt.", "PBEsol": -6.607, "r²SCAN+rVV10": -5.744, "RPBE": -5.478}, {"member": "Nb", "note": "Its own record lists a doubt, and the adatom is only metastable on the surface.", "PBEsol": -6.843, "r²SCAN+rVV10": -5.841, "RPBE": -5.628}, {"member": "Mo", "note": "Its own record lists a doubt, and the adatom is only metastable on the surface.", "PBEsol": -6.257, "r²SCAN+rVV10": -5.015, "RPBE": -4.925}, {"member": "Rh", "note": "Its own record lists a doubt.", "PBEsol": -7.843, "r²SCAN+rVV10": -7.069, "RPBE": -6.42}, {"member": "Pd", "note": "Its own record lists a doubt.", "PBEsol": -5.631, "r²SCAN+rVV10": -5.611, "RPBE": -4.511}, {"member": "Ag", "note": "Its own record lists a doubt.", "PBEsol": -3.549, "r²SCAN+rVV10": -3.528, "RPBE": -2.692}, {"member": "In", "note": "Its own record lists a doubt.", "PBEsol": -3.759, "r²SCAN+rVV10": -3.837, "RPBE": -2.983}, {"member": "Sn", "note": "Its own record lists a doubt, and the adatom is only metastable on the surface.", "PBEsol": -5.152, "r²SCAN+rVV10": -5.178, "RPBE": -4.302}, {"member": "Sb", "note": "Its own record lists a doubt.", "PBEsol": -5.553, "r²SCAN+rVV10": -5.503, "RPBE": -4.659}, {"member": "Ta", "note": "Its own record lists a doubt, and the adatom is only metastable on the surface.", "PBEsol": -7.73, "r²SCAN+rVV10": -6.938, "RPBE": -6.364}, {"member": "W", "note": "Its own record lists a doubt, and the adatom is only metastable on the surface.", "PBEsol": -7.684, "r²SCAN+rVV10": -6.66, "RPBE": -6.315}, {"member": "Ir", "note": "Its own record lists a doubt.", "PBEsol": -9.591, "r²SCAN+rVV10": -8.939, "RPBE": -8.045}, {"member": "Pt", "note": "Its own record lists a doubt.", "PBEsol": -8.178, "r²SCAN+rVV10": -8.019, "RPBE": -6.89}, {"member": "Au", "note": "Its own record lists a doubt.", "PBEsol": -4.997, "r²SCAN+rVV10": -5.084, "RPBE": -3.966}, {"member": "Bi", "note": "Its own record lists a doubt.", "PBEsol": -5.013, "r²SCAN+rVV10": -4.866, "RPBE": -4.123}], "agreement": {"margin": 0.02, "all methods": {"on_each_member's_sign": {"agree": 24, "disagree": 0}, "on_each_pair's_order": {"agree": 249, "disagree": 25, "too_close_to_tell": 2}}, "r²SCAN+rVV10 against PBEsol": {"on_each_member's_sign": {"agree": 24, "disagree": 0}, "on_each_pair's_order": {"agree": 250, "disagree": 23, "too_close_to_tell": 3}, "mean_difference": 0.44, "mean_absolute_difference_as_percent_of_the_mean_size": 8.6, "mean_absolute_difference_in_changes_between_members_as_percent_of_their_mean_size": 26.5}, "RPBE against PBEsol": {"on_each_member's_sign": {"agree": 24, "disagree": 0}, "on_each_pair's_order": {"agree": 269, "disagree": 5, "too_close_to_tell": 2}, "mean_difference": 1.05, "mean_absolute_difference_as_percent_of_the_mean_size": 18.8, "mean_absolute_difference_in_changes_between_members_as_percent_of_their_mean_size": 16.4}}}]}